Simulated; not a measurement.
{"formula": "Dy2Mo2O7", "space_group": "I4_1/a", "property": "electronic permittivity and Born charges", "method": {"name": "HSE06 perturbation theory, with the ions held, on the structure from r²SCAN+U (U = 2.7 eV on Mo), in its magnetic order", "program": "our DFT code", "known_error": "In our tests of HSE06 on 15 magnetic insulators, beside four in which it gave no value or didn't finish, the electronic permittivity was typically 6% from the measured one, and no crystal's mean error was much over 10%, except in two compounds of Eu, whose values were 20 and 51% too high, but no tested crystal had 4f in the core or had a moment on a 4d or 5d metal."}, "notes": ["The indices and the reflectance, at normal incidence, hold well below the gap and above the vibrations, and the polarisability is by Clausius and Mossotti's relation. A single permittivity is a mean over directions, and the single index and the reflectance follow from the mean electronic permittivity. The principal indices are listed lowest first, and the birefringence is their spread.", "Tensors have x along a and y in the plane of a and b, and a Born tensor is that of the atom at its site's listed position, with a row for each direction of the field. An element's sites are numbered in the structure's order.", "The structure's stability wasn't tested in HSE06.", "The remaining notes are on the crystal's structure and ground state.", "Dy is calculated as trivalent, with its 4f electrons held in the core, so their moment and levels are left out. Its PAW file is pslibrary's, regenerated with an added f projector that was set by agreement with VASP.", "The gap in r²SCAN+U may be too narrow, but a U on Mo or W can also open a gap in a crystal that is really a metal.", "r²SCAN+U can choose the wrong magnetic order, or give one to a crystal that really has none.", "With a U, an order of the d orbitals can distort a crystal far more than it really does."], "caution": "Some of these results are doubtful; see the notes after them.", "values": {"electronic_permittivity": 5.86, "refractive_index": 2.42, "principal_refractive_indices": [2.417, 2.417, 2.427], "birefringence": 0.01, "reflectance_below_the_gap": 0.172, "electronic_polarisability_Å3_per_formula_unit": 20.1, "electronic_permittivity_tensor": [[5.84, 0, 0], [0, 5.84, 0], [0, 0, 5.89]], "born_charges_e": [{"site": "Dy", "mean": 3.96, "tensor": [[3.98, 0.05, -0.2], [-0.17, 3.96, 0.02], [0.21, 0.03, 3.95]]}, {"site": "Mo", "mean": 5.49, "tensor": [[5.87, -0.38, -0.82], [-0.28, 5.25, -0.99], [-1.1, -0.83, 5.34]]}, {"site": "O1", "mean": -2.64, "tensor": [[-2.65, -0.04, 0], [0.04, -2.65, 0], [0, 0, -2.63]]}, {"site": "O2", "mean": -2.72, "tensor": [[-1.73, 0.13, 0], [-0.43, -4.34, 0], [0, 0, -2.09]]}, {"site": "O3", "mean": -2.7, "tensor": [[-2.27, -0.55, -0.69], [-0.23, -2.9, -1.01], [-0.48, -1.15, -2.94]]}]}, "structure": {"origin_choice": 2, "cell": {"a": 7.279, "c": 10.265}, "sites": [["Dy", "8c", 0, 0, 0], ["Mo", "8d", 0, 0, 0.5], ["O", "4a", 0, 0.25, 0.125], ["O", "8e", 0, 0.25, 0.4124], ["O", "16f", 0.211, 0.0335, 0.633]], "relaxed_in": "r²SCAN+U (U = 2.7 eV on Mo)", "starting_structure": "a calculated one from the Materials Project"}, "ground_state": {"method": "r²SCAN+U", "program": "our DFT code", "energy_above_hull_meV_per_atom": 0, "magnetic_order_without_4f_moments": "ferromagnetic"}, "notes_on_the_results": {"notes": ["Where the gap without exact exchange is narrow or closed, as it is here, HSE06's electronic permittivity can be far off.", "The remaining notes are on the crystal's structure and ground state.", "The crystal's relaxation began in space group Fd-3m with 22 atoms in the primitive cell, and didn't keep that symmetry.", "The gap depends on the magnetic order: on the k-points of the final runs in r²SCAN+U, an order with opposed spins at +9.0 meV per Mo has a gap about 0.3 eV wider than the given order's."]}, "run_times": {"this_property": ["Our DFT code, HSE06 single point (22 atoms, 3×3×3 k-mesh, spin-polarised): 2.2 min on 16 vCPUs (Intel Xeon).", "Our DFT code, HSE06 DFPT permittivity and Born charges with their ground state (22 atoms, 3×3×3 k-mesh, 4×4×4 k-mesh for the field's response in a reduced basis, 2×2×2 k-mesh for the exact exchange in that response, spin-polarised): 57 min on 32 vCPUs (Intel Xeon).", "Together these used 31 vCPU-hours."]}}